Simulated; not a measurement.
{"formula": "BaSrPdF6", "space_group": "Aea2", "property": "band gap", "method": {"name": "HSE06, without phonons or spin–orbit coupling, but for the values that name the coupling", "program": "dft", "known_error": "We have no test on such crystals, and in our tests on nine compounds of Pd, Pt or Ir without moments, none an oxide, fluoride or chloride, HSE06 missed the measured gap by 0.3 eV on average, either way."}, "notes": ["If this gap lies between the filled and the empty d levels of Pd, excitations within that shell can absorb light far below it.", "Coordinates of k are in the reciprocal axes of the conventional cell."], "values": {"band_gap_eV": 4.01, "gap_type": "indirect", "valence_top_at": "zone-boundary point k = (0, 0, 1)", "conduction_bottom_at": "zone-boundary point k = (0.5, 0.5, 0.5)", "least_direct_gap_eV": 4.04, "least_direct_gap_at": "zone-boundary point k = (0.5, 0.5, 0.5)", "band_gap_with_spin_orbit_eV": 3.96}, "structure": {"cell": {"a": 5.979, "b": 5.985, "c": 16.951}, "sites": [["Ba", "4a", 0, 0, 0], ["Sr", "4a", 0, 0, 0.3238], ["Pd", "4a", 0, 0, 0.6678], ["F", "8b", 0.1621, 0.1617, 0.5837], ["F", "8b", 0.165, 0.1646, 0.751], ["F", "8b", 0.2479, 0.2572, 0.4066]], "relaxed_in": "r²SCAN", "starting_structure": "a calculated one from the Materials Project"}, "ground_state": {"method": "r²SCAN", "program": "dft", "energy_above_hull_meV_per_atom": 14, "band_gap_eV": 2.1, "magnetic_order": "none"}, "notes_on_the_results": {"notes": ["The gap with spin–orbit coupling is HSE06's, less the 0.05 eV that the coupling takes from the gap in r²SCAN on this structure."]}, "run_times": {"this_property": ["HSE06 single point with band energies (18 atoms, 36 k-points, bands at 4 k-points): 48 s on 16 vCPUs (AMD EPYC).", "r²SCAN+SOC single point with band energies (18 atoms, 36 k-points, with a search for the band edges over many further k-points): 64 s on 16 vCPUs (AMD EPYC).", "Together these used 30 vCPU-minutes.", "Of these, the runs added for a study of the band edges with spin–orbit coupling (methods run: r²SCAN+SOC) used 17 vCPU-minutes.", "A calculation may also rest on runs that weren't added for it."]}}